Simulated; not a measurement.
{"formula": "K2(PF6)F2", "space_group": "C2/m", "property": "relaxed structure and formation energy", "method": {"name": "r²SCAN", "program": "dft", "known_error": "On oxides and halides in our tests, it missed measured formation enthalpies by 0.07 eV per atom and volumes by 1% on average. Its competing phases and elements may have used any of our builds. Put on one zero, their energies agreed within 0.13 meV per atom in nine of ten, but about one magnetic run in fifty ended in another state."}, "notes": ["A learned potential took the relaxation's first steps, and DFT finished it. No distortion of lower symmetry was looked for, except any that an order of spins or orbitals brings, so the crystal may be unstable against one.", "The hull is built from a list of measured and predicted phases of these elements, in the same method. Most of those were relaxed by a learned potential and then loosely by DFT, which in a few left the potential's cell as it was.", "A label such as F1 counts that element's sites, in the structure's order.", "The formation energy is relative to bcc K, black P (measured enthalpies usually start from red P or else from white P, which lies higher) and F₂ molecules.", "Our list of phases has no other structure of this formula, so none was compared.", "Where the moments lie on non-metals, the gap in r²SCAN can be far narrower than a hybrid functional's.", "r²SCAN can choose the wrong magnetic order, or give one to a crystal that really has none."], "caution": "Some of these results are doubtful; see the notes after them.", "structure": {"cell": {"a": 10.48, "b": 7.6, "c": 4.867, "beta": 113.68}, "sites": [["K", "4i", 0.324, 0, 0.701], ["P", "2a", 0, 0, 0], ["F", "4i", 0.0954, 0, 0.812], ["F", "4i", 0.4256, 0, 0.2958], ["F", "8j", 0.0988, 0.1508, 0.2196]], "relaxed_in": "r²SCAN", "before_relaxation": {"source": "a calculated one from the Alexandria database", "space_group": "C2/m", "cell": {"a": 10.615, "b": 7.755, "c": 4.972, "beta": 113.31}, "sites": [["K", "4i", 0.3245, 0, 0.7017], ["P", "2a", 0, 0, 0], ["F", "4i", 0.0949, 0, 0.8114], ["F", "4i", 0.4253, 0, 0.2974], ["F", "8j", 0.0988, 0.1498, 0.216]]}}, "values": {"formation_energy_eV_per_atom": -2.719, "energy_above_hull_meV_per_atom": 38, "cohesive_energy_eV_per_atom": 3.82, "band_gap_eV": 2.39, "gap_is_direct": false, "least_direct_gap_eV": 2.4, "density_g_per_cm3": 2.44, "volume_Å3_per_atom": 16.14, "magnetic_order": "ferromagnetic", "kind_of_order_is_decided_in_this_method": false, "net_moment_μB_per_formula_unit": 1.0, "dimensions_of_bonding": 3, "is_polar": false, "nearest_neighbours_Å": {"P–F": 1.6, "F–F": 1.97, "K–F": 2.59}, "neighbours": {"K": "8 F at 2.59 to 2.82 Å", "P": "6 F (2 at 1.60 and 4 at 1.62 Å)", "F1": "1 P at 1.60 Å and 1 K at 2.66 Å", "F2": "1 F at 1.97 Å and 3 K (1 at 2.59, 1 at 2.62 and 1 at 2.65 Å)", "F3": "1 P at 1.62 Å and 2 K at 2.76 and 2.82 Å"}, "shortest_distances_of_other_pairs_Å": {"K–K": 3.67}, "lowest_mixture_of_other_formulas": [{"formula": "KPF6", "space_group": "R-3", "share_of_atoms": 0.727, "formation_energy_eV_per_atom": -3.022, "structure_is_from": "the Materials Project"}, {"formula": "KF2", "space_group": "I4/mmm", "share_of_atoms": 0.273, "formation_energy_eV_per_atom": -2.048, "structure_is_from": "our own calculations"}], "energy_above_that_mixture_meV_per_atom": 38}, "notes_on_the_results": {"notes": ["The lowest orders that were compared lie within 1 meV per magnetic atom of each other, so in this method the crystal would order only below about 10 K, if at all, unless other pairs of spins couple more strongly.", "The relaxed crystal is itself among the listed phases, one from Alexandria.", "The magnetic order is undecided, since the lowest states are too close to rank with confidence.", "The band gap is indirect, from the zone-boundary point k = (1, 0, 0) to the zone-boundary point k = (0, 0, 0.5). Both edges of the gap belong to the minority spin. The least direct gap within one spin lies at the zone-boundary point k = (0, 0, 0.5). Here k is in the reciprocal axes of the conventional cell."]}, "run_times": {"relaxation_and_ground_state": ["The learned potential PET-MAD, first guess at the structure, which DFT may not use (11 atoms): 21 s on 4 vCPUs (AMD EPYC).", "r²SCAN single point, 14 runs: from 5 s (11 atoms, 32 k-points, light settings) to 17 s (22 atoms, 16 k-points, spin-polarised, light settings) on 4 vCPUs (Intel Xeon), summing to 2.7 min.", "r²SCAN single point, 4 runs (spin-polarised): from 6 s (22 atoms, 24 k-points, light settings) to 21 s (22 atoms, 128 k-points) on 16 vCPUs (Intel Xeon), summing to 44 s.", "r²SCAN relaxation (11 atoms, 60 k-points, spin-polarised, 6 steps): 9 s on 16 vCPUs (Intel Xeon).", "r²SCAN single point (11 atoms, 32 k-points, spin-polarised, light settings): 19 s on 4 vCPUs (Intel Xeon).", "r²SCAN single point with band energies, 2 runs (11 atoms, 256 k-points, spin-polarised): 13 s (bands at 19 k-points) and 15 s (bands at 90 k-points) on 16 vCPUs (Intel Xeon).", "Together these used 35 vCPU-minutes."]}}